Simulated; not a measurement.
{"formula": "Co2Se2ICl", "space_group": "Pmm2", "property": "band gap", "method": {"name": "HSE06, without phonons or spin–orbit coupling", "program": "dft", "known_error": "In our tests on eight compounds of Cr, Fe, Co or Ni without moments, HSE06's gap was always wider than the measured one, by 0.5 to 2.3 eV, about as much as it lay above plain r²SCAN's."}, "notes": ["Whether the gap is direct is judged in the zone of the magnetic cell, which is twice as large as the crystal's primitive cell and folds its bands.", "If this gap lies between the filled and the empty d levels of Co, HSE06 may overstate it, since in pyrite it sets such levels over 1 eV farther apart than GW does (Zhang and Jiang, 2021, Front. Chem. 9, 747972).", "Spin–orbit coupling, which is left out, may narrow or close this gap.", "In our tests on 207 iodides, it took 0.2 eV off the gap in the median, and up to 0.5.", "HSE06 with spin–orbit coupling isn't set up here for magnets.", "The remaining notes are on the crystal's structure and ground state.", "Without a U, r²SCAN+rVV10 can turn an insulating oxide or halide with moments into a metal."], "caution": "Some of these results are doubtful; see the notes after them.", "structure": {"cell": {"a": 3.504, "b": 4.698, "c": 7.807}, "sites": [["Co", "1a", 0, 0, 0], ["Co", "1d", 0.5, 0.5, 0.2663], ["Se", "1b", 0, 0.5, 0.0653], ["Se", "1c", 0.5, 0, 0.2004], ["I", "1b", 0, 0.5, 0.5024], ["Cl", "1c", 0.5, 0, 0.8066]], "relaxed_in": "r²SCAN+rVV10", "starting_structure": "a calculated one, made by putting other elements into a structure from the Materials Project or the Crystallography Open Database and relaxing it with the learned potential PET-OMat"}, "values": {"band_gap_eV": 0.47, "gap_type": "indirect, but nearly direct", "least_direct_gap_eV": 0.49, "band_gap_with_spin_orbit_eV": null}, "ground_state": {"method": "r²SCAN+rVV10", "program": "dft", "energy_above_hull_meV_per_atom": 107, "band_gap_eV": 0.0, "band_gap_with_spin_orbit_eV": 0.0, "magnetic_order": "antiferromagnetic", "kind_of_order_is_decided_in_this_method": false}, "notes_on_the_results": {"notes": ["HSE06 loses the moments that r²SCAN+rVV10 has, so its result is for a state without any.", "The remaining notes are on the crystal's structure and ground state.", "The magnetic order is undecided, since the lowest states are too close to rank with confidence. DFT often gives a metal weak moments that the real one lacks, so this one's may not be real."]}, "run_times": {"this_property": ["HSE06 single point with band energies, 3 runs (12 atoms, 64 k-points, spin-polarised): from 1.7 min to 2.4 min (both of those: bands at 1 k-point) on 16 vCPUs (AMD EPYC), summing to 6.0 min.", "PBEsol+U single point, 2 runs (12 atoms, 12 k-points, spin-polarised): 7 to 20 s each on 4 vCPUs.", "PBEsol+U search for the lowest filling of the orbitals (12 atoms, 12 k-points, spin-polarised, light settings): 39 s on 4 vCPUs (Intel Xeon 6975P-C).", "Together these used 1.7 vCPU-hours."]}}